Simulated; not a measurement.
{"property": "adsorption energy beyond DFT", "adsorbate": "HfCl4", "adsorbate_name": "hafnium tetrachloride", "adsorbate_formula": "Cl4Hf", "surface": "bare W(110)", "series": ["Adsorption of compounds of Hf on bare W(110), changing the ligands", "Adsorption of the compounds MCl4 on bare W(110), changing the central atom M", "Adsorption of HfCl4 on the close-packed faces of bare metals, changing the metal", "Adsorption of HfCl4 on the metals, nitrides and oxides that meet in selective deposition, changing the surface"], "definition": "The energy of the slab with one adsorbate, less those of the relaxed clean slab and the free adsorbate, so that a negative one means binding. It has no zero-point, thermal or spin–orbit term.", "slab": "The slab was cut from the bulk crystal, with 4 atomic layers. The lowest 2 are held at the bulk's places. Its cell has 64 W, and one adsorbate on one side, which is 0.88 per nm².", "structures": "A value beyond DFT is from single points on r²SCAN+rVV10's lattice and structures, and not at its own minimum. The structure with the adsorbate is the lowest found in which it stays whole, from poses that learned potentials proposed. Its Hf is bonded to 4 W of the surface; 3 of its Cl are each bonded to 1 W of the surface.", "methods": {"RPA": "Exact exchange and the RPA's correlation on PBEsol's orbitals, with PAW, cutoffs of 570 eV for the orbitals and 200 eV for the response, and the DFT code's own corrections for that cutoff and for the mesh. It takes the whole slab, without spin, in a cell 24 Å high, with a shifted 2×2 mesh, and the free adsorbate in a box. The slab has Fermi–Dirac smearing of 0.1 eV.", "the functionals": "Plane-wave PAW DFT, with a dipole correction and Gaussian smearing of 0.2 eV, extrapolated to none. r²SCAN+rVV10 relaxed the slabs at a cutoff of 570 eV with a Γ-centred 3×3 mesh. rev-vdW-DF2 and vdW-DF2 each relaxed the lowest structure and its references again, with no search of its own (so a looser form may be lower in it) and with the slab scaled to its own lattice, at 510 eV (570 for vdW-DF2). The free adsorbate is in a box, at Γ with 0.01 eV of smearing. The DFT code's cutoffs are the middle of a smooth edge, and its single points have its search for lower electronic states. The slab's runs have no spin."}, "known_errors": {"beyond DFT": "This sort of face and adsorbate is unchecked against measurements. Against 16 measured energies of NH₃ and small organic molecules on Cu, Ag, Au and Pt, RPA erred by 0.12 eV (18%) on average, and missed our marks for changes between like cases; r²SCAN+rVV10 erred by 0.22 eV (31%) in the same cases. In tests of convergence alone, a finer mesh or a higher response cutoff moved the RPA by 0.01 eV (1%) on average.", "the functionals": "Against 16 measured energies of NH₃ and small organic molecules on Cu, Ag, Au and Pt, r²SCAN+rVV10 failed our check. It missed them by 0.22 eV on average (31% of their mean), always binding too strongly, and changes between like cases by 0.22 eV (42%). The other methods' errors in the energies were 11% in rev-vdW-DF2, 34% in vdW-DF2 and 55% in RPBE (4 cases). None of those adsorbates had Cl or Hf. Against the RPA on its own structures, on Cu, Ru, Mo and TiN, r²SCAN+rVV10 bound molecules more strongly by 0.42 eV on average (44%, in 38 cases), and atoms and radicals by 0.45 eV (12%, in 17). rev-vdW-DF2 did so by 21% and 13%. In 70 random cases, two searches that were at least as thorough as this one differed by over 0.05 eV in five (by up to 1.2 eV, or about 50%), and in a sixth only one of them found a minimum with the molecule whole. So a lower structure is missed in a few per cent or more. In 25 cases, 1.3 to 2 times the area moved the energy by 0.02 eV on average (1%), and 0.19 at most. On ten metallic faces two more held layers moved CO's and O's energies by 0.06 eV on average (2%), and by 0.13 at most."}, "doubts": ["Some of these results are doubtful; see the notes after them."], "adsorption_energy_eV": {"RPA": -2.7, "r²SCAN+rVV10": -3.09, "rev-vdW-DF2": -2.78, "vdW-DF2": -1.67}, "agreement": "All the methods agree on the sign.", "structure": {"about": "In Å, from the slab's nearest atom, with z along the outward normal.", "cell_ang": [[10.951, 0.0, 0.0], [-3.65, 10.325, 0.0], [0.0, 0.0, 28.0]], "adsorbate": ["Hf -1.18 -1.68 2.37", "Cl 0.26 0.37 2.46", "Cl -3.02 0.06 2.54", "Cl 1.06 -2.83 2.54", "Cl -2.19 -3.09 3.94"], "nearest_atoms_of_the_slab": ["W 0.00 0.00 0.00", "W 0.85 -2.63 0.05", "W -2.77 -0.07 0.05", "W -1.89 -2.67 -0.11", "W -0.94 2.57 -0.08", "W 2.74 -0.03 -0.08", "W -5.51 -0.04 -0.07", "W 1.80 -5.21 -0.07", "W 3.63 -2.63 -0.07", "W -3.69 2.54 -0.07", "W 1.81 2.56 -0.10"]}, "notes_on_the_results": {"doubts": ["The RPA's value includes a correction of +0.30 eV for its mesh, which may be too coarse."]}, "run_times": ["the RPA on PBEsol's orbitals, in the DFT code, 2 runs (64 to 69 atoms): 236 to 258 s each on one H200.", "the RPA on PBEsol's orbitals, for the free adsorbate, in the DFT code (5 atoms): 23 s on one H100."]}